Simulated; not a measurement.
{"formula": "Bi3ScO6", "space_group": "P2_1/c", "property": "large polarons", "method": {"name": "r²SCAN, by Fröhlich's model and Feynman's solution of it, from the band masses, the Born charges and the vibrations at Γ", "program": "dft", "known_error": "In our tests on six simple semiconductors and halides, the electrons' coupling lay within 20% of the value that follows from measurements in five (listed by Devreese, arXiv:cond-mat/0004497) and was half of it in CuCl (whose measured phonon we took from memory), and holes, edges of d or f bands and compounds of Pb, Bi or Po weren't tested."}, "notes": ["Spin–orbit coupling is left out. Where an edge is made of the levels of Bi, other than s levels, it can change that carrier's mass severalfold, and the other values change with the mass.", "Masses are in electron masses, at the polar phonons' energy from each band edge, and α is the Fröhlich coupling. The model leaves out short-range forces, which can trap a carrier whatever its α.", "Here k is in the reciprocal vectors of the cell that is given.", "The remaining notes are on the crystal's structure and ground state.", "With spin–orbit coupling a gap in r²SCAN is usually too narrow, so it needn't be nearer the real one than the gap without."], "caution": "The crystal's structure or ground state is in some doubt; see the notes after the results.", "structure": {"cell": {"a": 5.677, "b": 6.205, "c": 10, "beta": 123.83}, "sites": [["Bi", "2a", 0, 0, 0], ["Bi", "4e", 0.2321, 0.0329, 0.7446], ["Sc", "2d", 0.5, 0, 0.5], ["O", "4e", 0.1209, 0.1641, 0.4425], ["O", "4e", 0.2793, 0.6994, 0.4275], ["O", "4e", 0.4105, 0.0567, 0.2653]], "relaxed_in": "r²SCAN", "starting_structure": "a calculated one from the Alexandria database"}, "values": {"electron_frohlich_coupling": 2.01, "electron_polaron_binding_meV": 98, "electron_polaron_mass_m_e": 0.81, "hole_frohlich_coupling": 2.8, "hole_polaron_binding_meV": 138, "hole_polaron_mass_m_e": 1.9, "mean_longitudinal_polar_phonon_meV": 47}, "ground_state": {"method": "r²SCAN", "program": "dft", "energy_above_hull_meV_per_atom": 72, "magnetic_order": "none"}, "notes_on_the_results": {"notes": ["ε∞ is 6.23 and ε₀ is too large to be sure of, and 1/ε∞ − 1/ε₀, as a mean over directions, is 0.148. The longitudinal polar modes that screen most lie between 18 and 73 meV. One mean stands for them only roughly.", "Electrons, at the zone-boundary point k = (0.5, 0, 0): the conductivity mass is 0.55, and α uses ⟨√m⟩² = 0.56. Summed over the polar modes, α is 2.01, and with a mean phonon of 48 meV the length √(ħ/2mω) is 12.0 Å. The polaron is bound by 98.0 meV, and its mass is 0.81.", "Holes, at the zone-boundary point k = (0, 0.5, 0.5): the conductivity mass is 1.0, and α uses ⟨√m⟩² = 1.1, over 2 bands. Summed over the polar modes, α is 2.80, and with a mean phonon of 47 meV the length √(ħ/2mω) is 8.6 Å. The polaron is bound by 138 meV, and its mass is 1.9. The bands' mixing, which is left out, would make the polaron heavier. Another valley at a point near k = (0.33, 0, −0.14), 0.06 eV further from the gap, is left out.", "The remaining notes are on the crystal's structure and ground state.", "Another structure of this formula, one from Alexandria in space group R-3, lies 13 meV per atom below the crystal.", "Without spin–orbit coupling, a wide gap in r²SCAN of an oxide of Bi is typically within about 10% of the measured edge of absorption."]}, "run_times": {"this_property": ["r²SCAN DFPT Γ-point phonons, permittivity and Born charges with their ground state (20 atoms, 60 k-points, further k-points of its own for the field's response): 66 s on 16 vCPUs (AMD EPYC).", "r²SCAN DFPT Γ-point phonons with their ground state (20 atoms, 200 k-points): 6.1 min on 16 vCPUs (Intel Xeon).", "r²SCAN single point with band energies, 2 runs (20 atoms, 36 k-points, bands at 105 k-points): 13 to 21 s each on 16 vCPUs.", "r²SCAN single point with band energies, 4 runs (20 atoms, 36 k-points): from 12 s (bands at 1 k-point) to 23 s (bands at 20 k-points) on 4 vCPUs (Intel Xeon), summing to 68 s.", "Together these used 2.1 vCPU-hours."]}}